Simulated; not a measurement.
{"formula": "C14H8Li2O4", "space_group": "P2_1/c", "property": "band gap", "method": {"name": "HSE06, without phonons or spin–orbit coupling, but for the values that name the coupling", "program": "dft", "known_error": "In our tests on 150 semiconductors to which it gave 1 to 4 eV, HSE06 missed the measured gap by 0.3 eV on average, and was up to about 1 eV too narrow in ionic ones."}, "notes": ["HSE06's band edges were sought on its k-mesh, at points where the ground state's bands lie at or near their edges, and where its own levels pointed to a narrower gap. So a place that symmetry doesn't fix is usually taken from those bands, and is only rough.", "Coordinates of k are in the reciprocal axes of the conventional cell."], "values": {"band_gap_eV": 3.57, "gap_type": "indirect", "valence_top_at": "zone-boundary point k = (0.5, 0, 0)", "conduction_bottom_at": "near k = (0.5, 0.4, 0)", "least_direct_gap_eV": 3.7, "least_direct_gap_at": "near k = (0.5, 0.4, 0)", "band_gap_with_spin_orbit_eV": 3.57}, "structure": {"cell": {"a": 12.675, "b": 5.183, "c": 8.044, "beta": 98.77}, "sites": [["Li", "4e", 0.0103, 0.1095, 0.1515], ["H", "4e", 0.2284, 0.5936, 0.4264], ["H", "4e", 0.2566, 0.2007, 0.2049], ["H", "4e", 0.411, 0.6374, 0.3712], ["H", "4e", 0.4411, 0.1575, 0.1579], ["C", "4e", 0.1209, 0.6071, 0.1117], ["C", "4e", 0.2295, 0.5571, 0.0682], ["C", "4e", 0.2751, 0.74, 0.9737], ["C", "4e", 0.2908, 0.1549, 0.6312], ["C", "4e", 0.3794, 0.7152, 0.9451], ["C", "4e", 0.3959, 0.1774, 0.6043], ["C", "4e", 0.4435, 0.5089, 0.0124], ["O", "4e", 0.0782, 0.6788, 0.5666], ["O", "4e", 0.0785, 0.0571, 0.6971]], "relaxed_in": "r²SCAN+rVV10", "starting_structure": "a measured one from the Crystallography Open Database"}, "ground_state": {"method": "r²SCAN+rVV10", "program": "dft", "energy_above_hull_meV_per_atom": 144, "band_gap_eV": 2.94, "magnetic_order": "none"}, "notes_on_the_results": {"notes": ["Spin–orbit coupling doesn't change the gap in r²SCAN on this structure, and so is taken not to change HSE06's."]}, "run_times": {"this_property": ["HSE06 single point with band energies (56 atoms, 18 k-points, bands at 8 k-points): 59 s on 16 vCPUs (AMD EPYC).", "r²SCAN single point, 2 runs (56 atoms): 8 s (18 k-points) and 14 s (72 k-points) on 16 vCPUs (AMD EPYC).", "r²SCAN single point with band energies, 2 runs (56 atoms, 18 k-points): 9 s (bands at 24 k-points) and 16 s (bands at 62 k-points) on 16 vCPUs (AMD EPYC).", "r²SCAN+SOC single point with band energies (56 atoms, 18 k-points, with a search for the band edges over many further k-points): 24 s on 16 vCPUs (AMD EPYC).", "Together these used 35 vCPU-minutes.", "Of these, the runs added for a study of the band edges with spin–orbit coupling (methods run: r²SCAN, r²SCAN+SOC) used 19 vCPU-minutes.", "A calculation may also rest on runs that weren't added for it."]}}